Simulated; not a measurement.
{"formula": "Bi3S4", "space_group": "R-3m", "property": "one free layer's structure and bands, and the energy to peel it off the crystal", "method": {"name": "r²SCAN+rVV10", "program": "dft", "known_error": "In our tests its exfoliation energies lay within the wide scatter of measurements for three crystals and 35% under the one measurement for a fourth, and of gapless layers only graphene has been compared, whose work function it put 0.3 eV too low."}, "notes": ["The layer's values leave out spin–orbit coupling.", "The shortest contact between the crystal's layers is S–S.", "The layer was relaxed with about 14 Å of vacuum between its images, keeping its symmetry, and wasn't tested for distortions or unstable vibrations. Its cell is converged to about 0.3% by its stress, with any steps made between relaxations in fixed cells.", "The space group and the ground state are the bulk crystal's, as are the sizes of the errors in the later notes, though their warnings about the method hold for the layer too."], "structure": {"free_layer": {"layer_group_in_its_standard_setting": "p-3m1", "cell": {"a": 4.165, "b": 4.165, "gamma": 120.0}, "columns": ["element", "x", "y", "height_Å"], "atoms": [["Bi", 0.6667, 0.3333, -3.465], ["Bi", 0.0, 0.0, 0.0], ["Bi", 0.3333, 0.6667, 3.465], ["S", 0.0, 0.0, -4.743], ["S", 0.3333, 0.6667, -1.547], ["S", 0.6667, 0.3333, 1.547], ["S", 0.0, 0.0, 4.743]], "relaxed_in": "r²SCAN+rVV10"}, "bulk_crystal": {"cell": {"a": 4.179, "c": 36.36}, "sites": [["Bi", "3a", 0, 0, 0], ["Bi", "6c", 0, 0, 0.4282], ["S", "6c", 0, 0, 0.1298], ["S", "6c", 0, 0, 0.291]], "relaxed_in": "r²SCAN+rVV10", "starting_structure": "a calculated one from the Alexandria database"}}, "values": {"exfoliation_energy_meV_per_Å2": 18.4, "exfoliation_energy_meV_per_atom": 40, "layer_band_gap_eV": 0.0, "layer_states_at_fermi_level_per_eV_per_atom": 0.28, "layer_work_function_eV": 4.83, "layer_magnetic_order": "none", "layer_thickness_between_outermost_nuclei_Å": 9.49, "layer_strain_when_freed_percent": -0.3, "layer_spacing_in_the_crystal_Å": 12.12, "shortest_contact_between_layers_Å": 3.61}, "ground_state": {"method": "r²SCAN+rVV10", "program": "dft", "energy_above_hull_meV_per_atom": 113, "magnetic_order": "none"}, "run_times": {"this_property": ["r²SCAN+rVV10 single point, 4 runs (7 atoms, 1,014 k-points): 11 to 23 s each on 16 vCPUs (AMD EPYC), summing to 63 s.", "r²SCAN+rVV10 single point, 2 runs (7 atoms, 169 k-points, cell with vacuum): 11 to 16 s each on 4 vCPUs (AMD EPYC).", "r²SCAN+rVV10 relaxation in a fixed cell, 3 runs (7 atoms, 169 k-points, cell with vacuum): from 7 s (4 steps) to 10 s (5 steps) on 16 vCPUs (AMD EPYC), summing to 24 s.", "r²SCAN+rVV10 single point with band energies (7 atoms, 169 k-points, bands at 100 k-points, cell with vacuum): 12 s on 16 vCPUs (AMD EPYC).", "Together these used 28 vCPU-minutes."]}}